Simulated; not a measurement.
{"material": "amorphous SiO₂/largely crystalline HfO₂ with an oxide layer of 50% Cs and 50% Gd", "family": "dipole layers between amorphous silica and largely crystalline hafnia", "design": {"dopant": "Gd", "codopant": "Cs", "share": 50}, "added_cations_1e14_per_cm2": {"Cs": 3.63, "Gd": 3.63}, "method": "Learned potentials made this structure. NEP89 quenched the two films, and PET-MAD relaxed them, and then, with every mass set to 25 u, melted the middle of the stack at 5000 K, held it at 3200 K for 4.5 ps, cooled it to 1400 K in 9 ps and then to 100 K, and relaxed it. r²SCAN in VASP at 420 eV (PAW, Γ point, dipole correction) then relaxed it for up to 12 steps, towards 0.12 eV/Å. Atoms tagged 0 stayed where the potentials put them, and those tagged 2 moved as one body. A threshold shift is the vacuum step of a blank, which is the same stack with a layer of HfO₂, less this stack's. The learned potential is poor for open 4f shells, so it melted Y in place of Gd, and only the DFT relaxation tells the two apart. There Gd is trivalent, with its 4f electrons held in the core, so their levels are left out of the gap. Our DFT code has no PAW file of Eu, Gd or Yb with 4f in the core, so VASP calculated these cells. The undoped ones are our DFT code's.", "check_against_measurements": "This method missed its check: for six elements, differences between mean shifts were 0.32 V off, where 0.25 was allowed and predicting no change gives 0.44. That supports a large change's direction, and not its size. The other quantities are unchecked. No measured shift was compared for Cs. Measured with Gd alone, in other stacks: about −0.35 V from a cap of unknown dose, though +0.11 V without the gate's silicon overlayer (Caraveo-Frescas et al., Applied Physics Letters, 2012).", "limits": "There is no silicon channel, gate metal or fixed charge, and the layer was put at the interface by hand. The potentials have no explicit long-range electrostatics. PET-MAD's energies favour large dipoles more than r²SCAN's do, so it probably exaggerates differences between layers. The slab's free faces can set its gap. The melt's height is fixed by an assumed volume for each oxide, which the added thickness mostly repeats.", "note": "This is one small glass. Its step scatters from glass to glass by 0.6 to 1.2 V, depending on the layer, so only the mean of many is a prediction. A state's shares are of its weight inside VASP's PAW spheres, and another division would give other shares.", "zero_of_the_shifts": "The blank only adds HfO₂ to HfO₂, which should shift nothing, yet its vacuum step lies 0.26 ± 0.05 V from that of the stack with no layer, for an unknown cause. So the zero of these shifts is unsure by about that much, and those from the blank were mostly more negative than the measured ones.", "threshold_shift_of_all_cells_V": {"mean": -1.103, "standard_error": 0.09, "cells": 126, "mean_from_the_stack_with_no_layer": -0.842}, "r2SCAN": {"vacuum_step_hafnia_less_silica_eV": 0.829, "slab_gap_eV": 3.132, "highest_filled_state_shares": {"O": 0.9, "Si": 0.0, "Hf": 0.08, "Cs": 0.01, "Gd": 0.01}, "lowest_empty_state_shares": {"O": 0.6, "Si": 0.33, "Hf": 0.01, "Cs": 0.03, "Gd": 0.03}, "threshold_shift_V": -2.489, "largest_force_left_eV_per_angstrom": 1.149, "dopants": {"Cs": {"effective_coordination_number": 6.79, "oxygen_bond_angstrom": 3.209, "share_of_its_oxygens_on_Si": 0.67, "share_of_its_oxygens_on_Hf": 0.37}, "Gd": {"effective_coordination_number": 5.08, "oxygen_bond_angstrom": 2.26, "share_of_its_oxygens_on_Si": 0.21, "share_of_its_oxygens_on_Hf": 0.79}}, "Si_O_Si_bridges": 45, "oxygens_on_one_Si": 6, "O_O_bonds": 0}, "structure_from_the_learned_potentials": {"cell_angstrom": [10.5, 10.5, 30.0], "elements": "O O O O O O Si O O O O Si O Si O O O O O O Si Si O O O Si O O Si Si O O Si O O O Si Si O O O Si O Si O Si O O O O O Si Si Si O O Si Si O Si O Si O Si O O O Si O O O Si O Hf Hf O O Hf O Hf Hf O O Hf O O Hf O O O O O Hf Hf Hf O O O O O O Hf O Hf O O O Hf O Hf O Hf Hf Hf O O Hf O O O O O O Hf O O O O O O O O Hf O O O Hf Hf O O Hf Hf O O O O Cs O Cs Cs Gd O Cs Gd O Gd O O O Gd", "tags": "0111001010010010101010111001010000101100101101000110011100100100110111011222112211222222211111112221222212221112211111212111122211211221212221111111111111111111", "positions_angstrom": [[5.513, 0.102, 5.578], [9.688, 0.655, 9.871], [0.031, 6.427, 12.115], [6.295, 7.029, 10.251], [1.048, 9.253, 6.342], [4.401, 6.578, 8.466], [4.307, 3.402, 9.715], [0.268, 1.223, 5.537], [6.1, 1.046, 12.683], [9.171, 1.807, 7.523], [7.974, 6.078, 5.409], [6.908, 1.644, 14.062], [6.774, 4.021, 6.387], [9.333, 6.546, 8.151], [8.242, 10.462, 11.929], [2.059, 8.61, 8.656], [9.695, 8.694, 10.817], [5.366, 3.629, 8.469], [9.298, 6.419, 9.768], [2.837, 3.448, 9.029], [5.131, 7.678, 9.352], [8.251, 4.642, 6.188], [4.536, 4.599, 10.833], [8.033, 6.961, 12.094], [5.448, 6.367, 12.626], [6.03, 10.327, 8.592], [4.247, 4.987, 6.424], [6.367, 0.129, 10.139], [10.263, 1.562, 8.676], [2.575, 8.922, 10.141], [8.074, 7.434, 7.596], [4.642, 2.486, 6.17], [9.298, 1.867, 5.903], [9.106, 3.44, 5.466], [0.174, 0.21, 12.377], [2.879, 0.58, 6.077], [6.651, 10.39, 11.728], [1.536, 6.327, 11.476], [4.71, 0.629, 8.052], [7.489, 8.835, 5.482], [3.262, 1.034, 12.915], [4.408, 0.924, 6.462], [1.738, 7.862, 11.022], [2.986, 1.331, 11.389], [7.22, 0.104, 7.539], [4.259, 5.233, 12.336], [5.75, 8.758, 8.355], [9.016, 5.047, 7.577], [2.831, 7.26, 6.521], [1.84, 2.53, 11.24], [2.495, 10.467, 10.578], [1.318, 0.357, 6.458], [1.547, 7.996, 7.248], [1.542, 3.539, 10.002], [2.824, 6.036, 12.394], [1.399, 5.105, 10.412], [7.268, 7.373, 6.163], [4.265, 6.544, 6.844], [6.172, 8.887, 12.188], [5.257, 3.793, 6.856], [1.049, 0.831, 7.995], [6.475, 7.331, 11.829], [5.643, 7.14, 6.202], [7.098, 10.354, 5.927], [4.289, 2.008, 10.565], [4.114, 8.439, 10.342], [0.276, 7.023, 7.531], [9.686, 10.261, 11.224], [7.582, 0.369, 14.801], [0.185, 3.024, 9.28], [8.124, 0.929, 5.265], [9.389, 7.17, 11.214], [2.246, 9.983, 21.132], [0.523, 1.899, 24.304], [0.524, 7.154, 24.302], [5.776, 3.052, 24.726], [9.671, 1.674, 20.362], [2.612, 2.644, 18.392], [9.277, 8.304, 24.727], [9.274, 9.739, 23.198], [0.608, 0.184, 20.091], [9.262, 9.729, 21.011], [2.268, 8.301, 24.728], [7.523, 7.155, 24.307], [7.523, 0.65, 22.718], [4.022, 0.65, 22.716], [2.273, 4.488, 23.206], [5.774, 8.303, 24.735], [9.274, 5.861, 24.676], [7.008, 4.543, 18.55], [5.575, 4.804, 20.968], [2.967, 2.728, 16.502], [9.687, 0.783, 14.087], [2.582, 8.135, 18.709], [7.72, 0.652, 20.581], [0.735, 8.559, 19.608], [7.527, 3.376, 22.911], [4.023, 5.901, 22.72], [0.526, 5.892, 22.723], [2.049, 1.967, 20.607], [0.525, 3.367, 22.913], [4.023, 7.152, 24.307], [5.77, 0.612, 24.672], [2.272, 9.737, 23.197], [7.391, 10.144, 18.846], [0.523, 8.616, 22.904], [2.276, 5.859, 24.677], [5.775, 4.492, 23.201], [5.773, 10.153, 20.994], [5.777, 8.764, 18.93], [8.288, 2.387, 13.594], [5.773, 9.74, 23.203], [9.277, 4.49, 23.205], [0.888, 6.615, 20.723], [7.211, 7.692, 19.863], [9.44, 4.463, 21.147], [3.863, 0.53, 20.582], [3.953, 9.613, 19.147], [2.271, 3.049, 24.734], [0.839, 3.546, 18.694], [4.024, 3.375, 22.916], [1.807, 0.706, 18.481], [2.0, 4.751, 21.107], [5.666, 3.461, 19.407], [9.606, 6.632, 19.81], [9.272, 0.609, 24.671], [4.024, 8.623, 22.918], [0.523, 0.642, 22.719], [1.905, 6.234, 18.982], [9.872, 10.225, 18.248], [7.522, 5.902, 22.723], [6.854, 2.354, 20.476], [9.072, 8.458, 19.171], [9.274, 3.051, 24.731], [5.772, 5.861, 24.675], [0.634, 1.481, 15.105], [7.524, 1.906, 24.3], [3.741, 5.795, 20.403], [7.522, 8.623, 22.916], [2.272, 0.607, 24.669], [4.022, 1.902, 24.302], [0.437, 3.237, 20.565], [2.155, 8.578, 16.865], [3.815, 4.278, 19.003], [8.723, 7.842, 17.366], [4.442, 1.801, 19.121], [6.032, 5.77, 16.215], [5.968, 8.747, 16.991], [7.893, 3.643, 10.895], [0.053, 5.589, 16.746], [7.717, 5.644, 20.344], [4.488, 7.087, 19.008], [3.81, 8.793, 14.417], [7.944, 9.681, 16.624], [4.226, 4.225, 13.525], [3.683, 2.452, 14.554], [5.779, 2.33, 14.943], [9.785, 9.698, 15.264], [2.671, 7.416, 21.014], [0.862, 10.356, 16.669]]}, "structure_after_r2SCAN": {"cell_angstrom": [10.5, 10.5, 30.0], "elements": "O O O O O O Si O O O O Si O Si O O O O O O Si Si O O O Si O O Si Si O O Si O O O Si Si O O O Si O Si O Si O O O O O Si Si Si O O Si Si O Si O Si O Si O O O Si O O O Si O Hf Hf O O Hf O Hf Hf O O Hf O O Hf O O O O O Hf Hf Hf O O O O O O Hf O Hf O O O Hf O Hf O Hf Hf Hf O O Hf O O O O O O Hf O O O O O O O O Hf O O O Hf Hf O O Hf Hf O O O O Cs O Cs Cs Gd O Cs Gd O Gd O O O Gd", "tags": "0111001010010010101010111001010000101100101101000110011100100100110111011222112211222222211111112221222212221112211111212111122211211221212221111111111111111111", "positions_angstrom": [[5.513, 0.102, 5.578], [9.698, 0.62, 9.842], [0.062, 6.4, 12.126], [6.308, 7.004, 10.237], [1.048, 9.253, 6.342], [4.401, 6.578, 8.466], [4.314, 3.384, 9.722], [0.268, 1.223, 5.537], [6.214, 0.967, 12.756], [9.171, 1.807, 7.523], [7.974, 6.078, 5.409], [7.042, 1.442, 14.189], [6.774, 4.021, 6.387], [9.333, 6.546, 8.151], [8.26, 10.392, 11.86], [2.059, 8.61, 8.656], [9.788, 8.673, 10.819], [5.366, 3.629, 8.469], [9.31, 6.422, 9.762], [2.837, 3.448, 9.029], [5.143, 7.671, 9.359], [8.251, 4.642, 6.188], [4.559, 4.534, 10.875], [8.066, 6.955, 12.08], [5.511, 6.28, 12.618], [6.03, 10.327, 8.592], [4.247, 4.987, 6.424], [6.345, 0.12, 10.145], [10.263, 1.562, 8.676], [2.584, 8.889, 10.148], [8.074, 7.434, 7.596], [4.642, 2.486, 6.17], [9.298, 1.867, 5.903], [9.106, 3.44, 5.466], [0.203, 0.262, 12.335], [2.879, 0.58, 6.077], [6.673, 10.341, 11.728], [1.571, 6.281, 11.5], [4.71, 0.629, 8.052], [7.489, 8.835, 5.482], [3.339, 0.88, 12.826], [4.408, 0.924, 6.462], [1.775, 7.788, 10.985], [3.004, 1.274, 11.34], [7.22, 0.104, 7.539], [4.288, 5.158, 12.393], [5.75, 8.758, 8.355], [9.016, 5.047, 7.577], [2.831, 7.26, 6.521], [1.873, 2.493, 11.237], [2.467, 10.444, 10.518], [1.318, 0.357, 6.458], [1.547, 7.996, 7.248], [1.55, 3.513, 10.015], [2.855, 5.96, 12.401], [1.396, 5.066, 10.43], [7.268, 7.373, 6.163], [4.265, 6.544, 6.844], [6.184, 8.838, 12.174], [5.257, 3.793, 6.856], [1.049, 0.831, 7.995], [6.496, 7.285, 11.821], [5.643, 7.14, 6.202], [7.098, 10.354, 5.927], [4.295, 1.963, 10.52], [4.13, 8.444, 10.331], [0.276, 7.023, 7.531], [9.718, 10.244, 11.213], [7.75, 0.144, 14.872], [0.188, 3.01, 9.294], [8.124, 0.929, 5.265], [9.436, 7.156, 11.219], [2.84, 9.363, 21.061], [1.11, 1.296, 24.203], [1.11, 6.551, 24.202], [6.363, 2.449, 24.625], [10.254, 1.098, 20.385], [3.219, 1.964, 18.436], [9.864, 7.7, 24.626], [9.861, 9.136, 23.098], [1.151, -0.435, 20.153], [9.82, 9.138, 20.936], [2.855, 7.698, 24.628], [8.11, 6.552, 24.206], [8.11, 0.047, 22.617], [4.609, 0.046, 22.615], [2.86, 3.885, 23.105], [6.361, 7.7, 24.634], [9.861, 5.258, 24.575], [7.561, 3.958, 18.391], [6.114, 4.185, 20.835], [3.331, 1.337, 16.542], [9.943, 0.782, 14.145], [3.083, 7.644, 18.682], [8.323, 0.11, 20.53], [1.258, 7.977, 19.607], [8.114, 2.773, 22.81], [4.61, 5.298, 22.62], [1.113, 5.289, 22.622], [2.695, 1.43, 20.572], [1.112, 2.764, 22.812], [4.61, 6.549, 24.206], [6.357, 0.009, 24.572], [2.859, 9.134, 23.096], [7.991, 9.562, 18.823], [1.11, 8.013, 22.803], [2.863, 5.256, 24.576], [6.362, 3.889, 23.1], [6.361, 9.562, 20.9], [6.361, 8.197, 18.953], [8.4, 2.268, 13.774], [6.36, 9.137, 23.102], [9.864, 3.887, 23.104], [1.429, 5.978, 20.613], [7.833, 7.101, 19.751], [10.099, 3.932, 21.041], [4.431, -0.073, 20.518], [4.543, 9.031, 19.08], [2.858, 2.446, 24.633], [1.441, 2.858, 18.616], [4.611, 2.772, 22.816], [2.417, 0.019, 18.626], [2.576, 4.155, 20.987], [6.246, 2.882, 19.286], [10.193, 6.042, 19.613], [9.859, 0.006, 24.57], [4.611, 8.02, 22.817], [1.11, 0.04, 22.618], [2.484, 5.701, 18.859], [10.474, 9.749, 18.229], [8.109, 5.299, 22.622], [7.499, 1.812, 20.313], [9.671, 7.903, 19.062], [9.861, 2.448, 24.63], [6.358, 5.258, 24.574], [0.926, 1.642, 14.95], [8.111, 1.303, 24.199], [4.286, 5.211, 20.258], [8.109, 8.02, 22.815], [2.859, 0.004, 24.568], [4.609, 1.299, 24.201], [1.043, 2.642, 20.507], [2.583, 8.216, 16.888], [4.385, 3.669, 18.797], [9.348, 7.424, 17.217], [5.052, 1.197, 19.1], [6.291, 5.314, 16.232], [6.545, 8.228, 17.012], [7.944, 3.546, 11.223], [0.349, 4.903, 16.785], [8.312, 5.033, 20.223], [5.06, 6.537, 18.957], [4.812, 9.177, 15.174], [8.483, 9.295, 16.62], [4.248, 4.158, 13.6], [3.65, 2.223, 14.489], [5.831, 2.115, 14.981], [10.237, 9.711, 15.24], [3.204, 6.787, 20.923], [1.468, 10.182, 16.642]]}, "run_times": ["melt and quench of 2 cells with the learned potential PET-MAD, 64 runs (160 atoms): 2,176 to 5,678 s each on 4 vCPUs (AMD EPYC, Intel Xeon).", "r²SCAN relaxation in VASP, 126 runs (160 atoms): 1,190 to 7,216 s each on 16 vCPUs (AMD EPYC, Intel Xeon).", "HSE06 single point in VASP, 4 runs (160 atoms): 1,273 to 1,780 s each on 16 vCPUs (AMD EPYC, Intel Xeon)."]}